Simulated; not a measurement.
{"property": "how strain changes a hop's barrier", "host": "germanium", "formula": "Ge", "defect": "an interstitial Br", "symbol": "Br_i", "method": "Plane-wave PAW DFT, in a supercell of 256 sites with one k-point away from Γ, Gaussian smearing of 0.01 eV and no symmetry, at 0 K and without vibrations, dispersion or spin–orbit coupling. The starts are the lowest form and the highest saddle of the lowest path for long-range travel that a search with elastic bands had found in r²SCAN, without strain and with an older build. r²SCAN relaxed the atoms to 0.005 eV/Å without strain, and to 0.01 at each strain of the series. The saddle, to twice those forces, came from a minimum-mode search that tested its curvature and order once but not its ends, and was mostly followed by relaxations across that mode and our own Newton steps along it. HSE06, PBEsol and DD-r²SCAN each moved the atoms again, without strain. Each method has its own lattice and elastic constants, and its cutoff's middle is 450 eV in r²SCAN, 390 eV in HSE06, 390 eV in PBEsol and 450 eV in DD-r²SCAN. DD-r²SCAN is a dielectric-dependent global hybrid on r²SCAN, whose 5.8% of exact exchange is the inverse of r²SCAN's optical permittivity. Each relaxed cell was searched for lower electronic states. A strained one starts from the unstrained structure and magnetic order, so another form may come lower under strain. Dipoles come from the stress less the perfect supercell's, averaged over the defect's own symmetry. Charged formation energies have Kumagai and Oba's correction, with r²SCAN's static permittivity and its slope in the strain. Their dipoles take the band edge's own slope, in place of the program's estimated offset. A barrier is a plain difference of energies.", "known_error": "This kind missed its check against measurements. The main methods missed five measured migration volumes, all small, by 93% of their mean size on average. Only one was in a host with a gap, germanium, where r²SCAN has the right sign but over twice the size. No saddle's anisotropy was checked. A migration volume can depend on the supercell's size, mostly in oxides and Ge. In r²SCAN a larger supercell changed 13 of 77 migration volumes by over 10% and 0.5 Å³, with a median of 19% among those. Ten of them were among the 32 in oxides, and two among the five in Ge.", "definitions": "Strain and stress are positive in tension. The conventional cell's a lies along x and its b in the plane of x and y, and tensors are listed as xx, yy, zz, yz, xz and xy. The elastic dipole is minus the formation energy's slope in the strain, with the atoms' chemical potentials fixed. The relaxation volume is that energy's slope in the pressure, where 1 Å³ is 6.24 meV/GPa. It's the crystal's change of volume at a fixed number of sites. An atom's listed neighbours are only its nearest, and may leave out bonds that are over about a tenth longer. A charged defect's values depend on where its electrons go, and have the Fermi level tied to the valence band's top unless they name the conduction band. Where a strain splits either edge, dipoles and slopes take its mean. Germanium's gap and conduction edge are taken at L, as in the real crystal, though a method can put Γ lower. The barrier is the saddle's energy over the lowest form's, which needn't lie beside it, and leaves out the defect's formation. The migration dipole is the saddle's less the mean over the lowest form's orientations, and a positive migration volume means that pressure raises the barrier. Under biaxial strain the crystal is a film on the named plane with a free face, and under uniaxial stress a bar along the named direction with free sides, both by linear elasticity. Slopes are for the printed orientation under each equivalent plane or direction. The series takes at each sign the one that lowers the energy most, as if the defect could turn, and does so for the form and the saddle separately, so it gives the easiest copy of this hop, which needn't be enough for long-range travel. The barrier's slopes hold only while a strain splits the lowest form's orientations by less than kT.", "notes": ["In this host relaxation volumes, and the slopes that follow from them, depend on the supercell's size. In r²SCAN a larger supercell changed 9 of 13 tested states' relaxation volumes in this host by 12 to 36%.", "This charge needn't be the stable one at a given Fermi level.", "PBEsol has no value for the saddle, since its spin was shared out differently.", "In r²SCAN the search for lower electronic states lowered the saddle by 0.08 eV, and the values are for that lower state."], "host_crystal": {"space_group": "Fd-3m", "a_b_c_Å": {"r²SCAN": [5.676, 5.676, 5.676], "HSE06": [5.686, 5.686, 5.686], "PBEsol": [5.676, 5.676, 5.676], "DD-r²SCAN": [5.667, 5.667, 5.667]}, "volume_per_atom_Å3": {"r²SCAN": 22.86, "HSE06": 22.98, "PBEsol": 22.85, "DD-r²SCAN": 22.75}, "bulk_modulus_GPa": {"r²SCAN": 72, "HSE06": 72, "PBEsol": 68, "DD-r²SCAN": 74}, "elastic_constants_in_r²SCAN_GPa": {"C11": 127, "C12": 44, "C44": 67}, "band_gap_eV": {"r²SCAN": 0.43, "HSE06": 0.74, "PBEsol": 0.09, "DD-r²SCAN": 0.67}, "gap_under_pressure_meV_per_GPa": {"r²SCAN": 46.5, "HSE06": 50.6, "PBEsol": 44.1, "DD-r²SCAN": 48.3}}, "lowest_form": {"charge": 1, "net_spin_μB": 0, "structure_in_r²SCAN": {"point_group_within_0.04_Å": "2", "in_words": "One Br lies between the sites, with 2 Ge at 2.38 Å. One Ge has 1 Br at 2.38 Å and 3 Ge at 2.41 to 2.50 Å, and lies 0.96 Å from a site of Ge, which in the perfect crystal has 4 neighbours at a mean 2.46 Å. The host's other largest moves are Ge by 0.95 Å, Ge by 0.38 Å, Ge by 0.38 Å and Ge by 0.31 Å.", "nearest_atoms_Å": ["Ge -0.96 -0.29 -0.64", "Br 0.96 0.29 0.64", "Ge 1.55 2.21 1.92", "Ge -1.93 1.69 -1.61", "Ge -1.99 -1.34 1.31", "Ge 0.96 -1.46 -1.76", "Ge 2.71 0.29 3.04", "Ge -0.47 -2.83 -3.11"]}, "Bader_charges_and_volumes_in_r²SCAN": "Br -0.52 e and 26.6 Å³; Ge +0.17 e and 20.9 Å³", "elastic_dipole_eV": {"r²SCAN": [14.9, 14.9, 14.7, 7.7, 7.7, 6.3], "HSE06": [14.3, 14.3, 14.2, 7.5, 7.5, 6.1], "PBEsol": [13.2, 13.2, 12.9, 6.6, 6.6, 5.3], "DD-r²SCAN": [15.1, 15.1, 14.9, 7.9, 7.9, 6.4]}, "relaxation_volume_Å3": {"r²SCAN": 33.1, "HSE06": 31.7, "PBEsol": 30.8, "DD-r²SCAN": 32.6}, "relaxation_volume_with_the_Fermi_level_at_the_conduction_band_Å3": {"r²SCAN": 40.6, "HSE06": 39.8, "PBEsol": 37.9, "DD-r²SCAN": 40.3}}, "saddle": {"charge": 1, "net_spin_μB": 0, "structure_in_r²SCAN": {"point_group_within_0.04_Å": "m", "in_words": "One Br lies between the sites, with 2 Ge at 2.37 to 2.49 Å and 1 Ge at 2.69 Å. One Ge has 1 Br at 2.37 Å and 2 Ge at 2.38 Å, and lies 0.98 Å from a site of Ge, which in the perfect crystal has 4 neighbours at a mean 2.46 Å. The host's other largest moves are Ge by 0.83 Å, Ge by 0.48 Å, Ge by 0.35 Å and Ge by 0.35 Å. The largest moments, in μB, are 0.44 on Ge, -0.29 on Ge and -0.13 on Ge.", "nearest_atoms_Å": ["Br -0.02 -1.18 -0.02", "Ge 0.02 1.18 0.02", "Ge 1.78 1.88 -1.42", "Ge -1.42 1.88 1.78", "Ge -1.74 -1.69 -1.74", "Ge 1.88 -1.39 1.88"]}, "Bader_charges_and_volumes_in_r²SCAN": "Br -0.50 e and 25.5 Å³; Ge +0.18 e and 23.1 Å³", "elastic_dipole_eV": {"r²SCAN": [15.1, 20.6, 15.1, 3.0, 3.5, 3.0], "HSE06": [14.6, 19.6, 14.6, 3.6, 3.4, 3.6], "DD-r²SCAN": [15.2, 20.9, 15.2, 3.0, 3.6, 3.0]}, "relaxation_volume_Å3": {"r²SCAN": 37.9, "HSE06": 36.1, "DD-r²SCAN": 37.2}, "relaxation_volume_with_the_Fermi_level_at_the_conduction_band_Å3": {"r²SCAN": 45.3, "HSE06": 44.2, "DD-r²SCAN": 45.0}}, "hop": {"largest_moves_between_its_ends": "Br by (0.7, -1.2, 2.0) Å and Ge by (-1.1, 0.1, -1.1) Å", "barrier_eV": {"r²SCAN": 1.51, "HSE06": 1.64, "DD-r²SCAN": 1.55}, "migration_dipole_eV": {"r²SCAN": [0.3, 5.8, 0.3, 3.0, 3.5, 3.0], "HSE06": [0.3, 5.4, 0.3, 3.6, 3.4, 3.6], "DD-r²SCAN": [0.2, 5.9, 0.2, 3.0, 3.6, 3.0]}, "migration_volume_Å3": {"r²SCAN": 4.7, "HSE06": 4.4, "DD-r²SCAN": 4.6}, "slopes_of_the_barrier": {"meV_per_%_of_biaxial_strain": {"(0 0 1), (1 0 0)": {"r²SCAN": -59, "HSE06": -54, "DD-r²SCAN": -60}, "(0 1 0)": {"r²SCAN": 34, "HSE06": 32, "DD-r²SCAN": 36}}, "meV_per_%_of_strain_under_uniaxial_stress": {"[1 1 0], [0 1 1]": {"r²SCAN": -60, "HSE06": -64, "DD-r²SCAN": -60}, "[1 -1 0], [0 1 -1]": {"r²SCAN": 2, "HSE06": 11, "DD-r²SCAN": 2}, "[1 0 -1]": {"r²SCAN": 52, "HSE06": 50, "DD-r²SCAN": 55}, "[1 0 1]": {"r²SCAN": -19, "HSE06": -19, "DD-r²SCAN": -19}}}, "classical_rates_with_an_assumed_prefactor_of_1e13_per_s": {"at_400_°C": {"log10_of_hops_per_s": {"r²SCAN": 1.7, "HSE06": 0.7, "DD-r²SCAN": 1.4}, "factor_at_1_GPa_of_pressure": {"r²SCAN": 0.6, "HSE06": 0.62, "DD-r²SCAN": 0.61}, "range_of_the_methods_in_decades": 0.9}}}, "agreement_of_the_methods": "Each of the defect's volumes and slopes has 3 to 4 methods. Of the 11 that aren't close to zero, they agree on every sign, and their range is a median 7% of the largest size.", "series_in_r²SCAN": {"hydrostatic_pressure": {"volume_change_%": [-1.5, 0.0, 1.5], "pressure_GPa": [1.12, 0.0, -1.04], "lowest_form": {"mean_distance_from_Br_to_its_2_nearest_Ge_Å": [2.372, 2.377, 2.382]}, "saddle": {"mean_distance_from_Br_to_its_2_nearest_Ge_Å": [2.419, 2.429, 2.439]}, "barrier_eV": [1.545, 1.514, 1.481]}, "biaxial_strain_on_(0 0 1)_unless_another_is_named": {"strain_%": [-2.0, -1.0, 0.0, 1.0, 2.0], "stress_GPa": [-3.03, -1.46, 0.0, 1.35, 2.52], "volume_change_per_unit_strain": 1.3, "lowest_form": {"plane": ["(0 1 0)", "(0 1 0)", null, "(0 0 1)", "(0 0 1)"], "mean_distance_from_Br_to_its_2_nearest_Ge_Å": [2.37, 2.373, 2.377, 2.382, 2.388]}, "saddle": {"plane": ["(0 1 0)", "(0 1 0)", null, "(0 0 1)", "(0 0 1)"], "mean_distance_from_Br_to_its_2_nearest_Ge_Å": [2.477, 2.444, 2.429, 2.449, 2.496]}, "barrier_eV": [1.419, 1.475, 1.514, 1.453, 1.381]}, "uniaxial_stress_along_[1 1 0]_unless_another_is_named": {"strain_%": [-1.0, 0.0, 1.0], "stress_GPa": [-1.42, 0.0, 1.34], "volume_change_per_unit_strain": 0.64, "lowest_form": {"direction": ["[1 0 -1]", null, "[0 1 1]"], "mean_distance_from_Br_to_its_2_nearest_Ge_Å": [2.376, 2.377, 2.38]}, "saddle": {"direction": ["[1 0 -1]", null, "[1 1 0]"], "mean_distance_from_Br_to_its_2_nearest_Ge_Å": [2.426, 2.429, 2.426]}, "barrier_eV": [1.54, 1.514, 1.527]}}, "run_times": ["r²SCAN relaxation and search for lower states of the perfect supercell, in the DFT code (256 atoms): 252 s on 32 vCPUs (AMD EPYC).", "r²SCAN relaxation and search for lower states, in the DFT code (257 atoms): 607 s on 32 vCPUs (Intel Xeon).", "r²SCAN relaxations and searches for lower states under strain of the perfect supercell, in the DFT code, 6 runs (256 atoms): 372 to 763 s each on 32 vCPUs (AMD EPYC).", "r²SCAN relaxations and searches for lower states under strain, in the DFT code (257 atoms): 4,118 s on 32 vCPUs (Intel Xeon).", "r²SCAN saddle search and search for lower states, in the DFT code (257 atoms): 10,771 s on 32 vCPUs (Intel Xeon).", "r²SCAN saddle searches and searches for lower states under strain, in the DFT code (257 atoms): 30,591 s on 32 vCPUs (Intel Xeon).", "HSE06 relaxation and search for lower states of the perfect supercell, in the DFT code (256 atoms): 84 s on one H200.", "HSE06 relaxation and search for lower states, in the DFT code (257 atoms): 93 s on one H100.", "HSE06 saddle search and search for lower states, in the DFT code (257 atoms): 156 s on one H100.", "PBEsol relaxation and search for lower states of the perfect supercell, in the DFT code (256 atoms): 150 s on 32 vCPUs (AMD EPYC).", "PBEsol relaxation and search for lower states, in the DFT code (257 atoms): 605 s on 32 vCPUs (AMD EPYC 9755).", "PBEsol saddle search and search for lower states, in the DFT code (257 atoms): 3,820 s on 32 vCPUs (Intel Xeon).", "DD-r²SCAN relaxation and search for lower states of the perfect supercell, in the DFT code (256 atoms): 108 s on one H200.", "DD-r²SCAN relaxation and search for lower states, in the DFT code (257 atoms): 106 s on one H100.", "DD-r²SCAN saddle search and search for lower states, in the DFT code (257 atoms): 130 s on one H100."]}